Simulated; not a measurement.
{"formula": "RbYbCoO3", "space_group": "Cmcm", "property": "effective masses", "method": {"name": "r²SCAN+U without spin–orbit coupling or phonons, as the bare bands' conductivity masses, averaged over each edge's carriers at 300 K", "program": "The DFT code and BoltzTraP2 26.3.1", "known_error": "We have no test on magnets or on bands as narrow as its electrons', whose masses depend strongly on the functional and the U, and whose real carriers often hop as small polarons."}, "notes": ["A carrier's mass is the harmonic mean over directions.", "The distance to the next band is the least at one k-point, among the states within 0.1 eV of the edge.", "The masses are averaged over magnetic domains.", "Spin–orbit coupling on its heavy atoms can change the masses markedly.", "The moments are held in their order, which a real crystal may have lost at 300 K. Another order, even of nearly the same energy, can halve or double a heavy mass.", "Values are capped at 50 mₑ. A heavier mass is only rough, and the interpolation's noise can make it far too light.", "These masses can depend strongly on the U, and with the same U two codes differed by a quarter in one of our tests. Real carriers in such a crystal may hop as small polarons, which are left out.", "The remaining notes are on the crystal's structure and ground state.", "r²SCAN binds trivalent Yb too weakly, by about 0.6 eV for each Yb atom beyond its usual error, and divalent YbCl₂ by 0.4, in our tests against measurement. It also puts Yb's filled 4f levels too high, which narrows the gap of a compound of divalent Yb or closes it.", "Beside the open 4f shell of trivalent Ce, Eu or Yb, the gap in r²SCAN+U usually opens at the 4f levels, and was 4 to 8 times too narrow in our tests on five oxides.", "r²SCAN+U can choose the wrong magnetic order, or give one to a crystal that really has none."], "caution": "Some of these results are doubtful; see the notes after them.", "values": {"electron_mass_mₑ": 46, "electron_masses_by_direction_mₑ": {"along a": 26, "along c": "over 50", "along b": "over 50"}, "electron_density_of_states_mass_mₑ": 23, "effective_density_of_conduction_states_at_300_K_per_cm3": 2.8e+21, "distance_to_the_next_conduction_band_of_its_spin_eV": 0.0, "hole_mass_mₑ": 2.5, "hole_masses_by_direction_mₑ": {"along a": 1.5, "along c": 1.9, "along b": "over 50"}, "hole_density_of_states_mass_mₑ": 4.3, "effective_density_of_valence_states_at_300_K_per_cm3": 2.2e+20, "distance_to_the_next_valence_band_of_its_spin_eV": 0.11}, "structure": {"cell": {"a": 3.486, "b": 12.61, "c": 9.074}, "sites": [["Rb", "4c", 0, 0.2761, 0.25], ["Yb", "4a", 0, 0, 0], ["Co", "4c", 0, 0.5483, 0.25], ["O", "4c", 0, 0.9664, 0.25], ["O", "8f", 0, 0.3943, 0.554]], "relaxed_in": "r²SCAN+U (U = 2.3 eV on Co)", "starting_structure": "a guess, made by putting other elements into a known structure and scaling its cell"}, "ground_state": {"method": "r²SCAN+U", "program": "dft", "energy_above_hull_meV_per_atom": 59, "magnetic_order": "antiferromagnetic"}, "notes_on_the_results": {"notes": ["Electrons: 25.6 mₑ along a, 64 along c and 89 along b, with a harmonic mean of 45.5. Their density-of-states mass, with all bands and valleys, is 23.2 mₑ. At the edge's own wavevector, the next band of its spin lies 0.02 eV higher. Among the states within 0.1 eV of the edge, that vertical distance falls to zero.", "Holes: 1.50 mₑ along a, 1.95 along c and 330 along b, with a harmonic mean of 2.54. Their density-of-states mass, with all bands and valleys, is 4.27 mₑ. At the edge's own wavevector, the next band of its spin lies 0.26 eV lower. Among the states within 0.1 eV of the edge, that vertical distance falls to about 0.11 eV.", "The gap of these bands, 0.52 eV, is well under HSE06's, 3.58, but HSE06 can overstate the gaps of such compounds, so either may be the nearer.", "The real crystal may be a metal, without these band edges.", "The magnetic cell is twice as large as the crystal's primitive cell. That folds the bands, so the next band can be the same one, brought from another wavevector."]}, "run_times": {"this_property": ["r²SCAN+U single point with band energies, 7 runs (24 atoms, 96 k-points, spin-polarised): from 3.0 min (bands at 50 k-points) to 10 min (bands at 231 k-points) on 16 vCPUs, summing to 40 min.", "BoltzTraP2, band interpolation and Boltzmann transport (24 atoms, 14 bands, 474 irreducible k-points): 7 s on 4 vCPUs (Intel Xeon).", "Together these used 11 vCPU-hours."]}}